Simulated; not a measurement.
{"fragment": "SiN(CH3)2", "formula": "SiC2H6N", "face": "NiSi₂(111)", "about": "Part of a network of reactions for the thermal atomic layer deposition of NiSi2 on itself. The slab was cut from the crystal at rev-vdW-DF2's lattice (a = 5.437 Å), and is 10.9 Å thick, with its lowest 50% of atoms held and Si outermost. In rev-vdW-DF2 it had the lowest surface energy of 18 endings of 9 low-index faces that aren't polar, each in its smallest cell, at chemical potentials midway between those of the film's equilibria with its two neighbouring solids. In rev-vdW-DF2's tests of this slab with Cl, CO and an adatom, a finer k-mesh than the energies' moved an energy of adsorption by up to 0.02 eV (2.5%), a wider cell (where the site was the same) by 0.009 eV (1.1%), and more held layers by 0.01 eV (1.2%), where the percentages are of those energies' mean size.", "method": "Plane-wave PAW DFT. rev-vdW-DF2 made the structures and vibrations, from starts that learned potentials proposed, and r²SCAN+rVV10, optB88-vdW and RPBE are single points on those structures. optB88-vdW is close kin to rev-vdW-DF2, so their agreement shows little, and RPBE has no dispersion, so it binds large fragments too weakly. A star marks what is adsorbed. Each fragment is alone in its cell on a clean face, where a film that grows is crowded and rough. Energies are electronic, with no zero-point energy unless they say so. The slab is Ni36Si72, with its lowest 54 atoms held, in a cell of 1.15 nm² by 27.5 Å, with a dipole correction. Its k-mesh is 2×2 shifted for structures and 3×3 shifted for energies, which are extrapolated from a Gaussian smearing of 0.2 eV. Each energy had a search for lower electronic states. rev-vdW-DF2's also tested for a magnet, and the other methods have spin only where it found one. Free molecules and solids were relaxed in rev-vdW-DF2 too, in cells and meshes of their own, and each method has one cutoff for them and the slab. Atoms count as bonded within 1.22 times the sum of their covalent radii plus 0.1 Å, and hollows of different stacking aren't told apart. Wavenumbers are with the slab held still, so by the reduced mass the stretch of a bond to one of its atoms is too low, by up to about half where that atom is much the lighter.", "search": "The learned potential PET-MAD relaxed 112 starts, which were made by docking it at random sites. It then tried 64 changes to the lowest. Another learned potential relaxed 144 more starts. DFT relaxed 2 of the proposed structures.", "known_errors": ["Against 9 binding energies of H, O and small molecules on Ru, Rh and Ir, derived from measurements, the mean absolute error was 0.33 eV (29% of the mean size) in rev-vdW-DF2, 0.49 (43%) in r²SCAN+rVV10, 0.33 (29%) in optB88-vdW and 0.29 (25%) in RPBE. In rev-vdW-DF2, all of them were too strong. RPBE's error is mostly that of NH₃ and two alkanes, which it binds too weakly or not at all. In rev-vdW-DF2, 7 differences between them of over 0.2 eV (0.61 on average) were 25% off, and 100% had the right sign. So rev-vdW-DF2 missed our pass mark (0.2 eV and 25%, with differences under 50% off and 85% right in sign). Trends between faces are barely tested. No measured case had a halogen, a precursor or a large ligand, or was on Mo or a compound.", "A random 75 early fragments were searched again, about three times as hard and from another seed. In rev-vdW-DF2 that found a state over 0.1 eV lower (3% of a mean formation energy) in 6 of them, by at most 0.8 eV. The larger ones among them had had about 50 to 65 starts on PET-MAD, where later ones have 112."], "first_starts_that_became_something_else_on_PET-MAD": {"N(CH3)2* + Si*": 4}, "formation_energy_eV": {"reaction": "2 CH4(g) + NH3(g) + SiH4(g) → SiN(CH3)2* + 4.5 H2(g)", "rev-vdW-DF2": 0.84, "r²SCAN+rVV10": 1.07, "optB88-vdW": 0.86, "RPBE": 2.19, "range": "1.35 eV, 109% of their mean size (0.23 eV without RPBE)", "signs": "agree"}, "in_rev-vdW-DF2": {"bonded": "N to 1 Si; Si to 1 Ni and 2 Si", "bonds_to_the_slab_Å": {"N5–Si(s)": [1.94], "Si10–Ni(s)": [2.45], "Si10–Si(s)": [2.46, 2.46]}, "own_bonds_Å": {"C1–N5": 1.49, "N5–C6": 1.49, "N5–Si10": 1.99}, "bader_charge_e": -0.24, "bader_charges_e": {"C1": 0.28, "N5": -1.47, "C6": 0.28, "Si10": 0.52}, "work_function_eV": {"clean": 4.74, "with_it": 4.03}, "d_band_centre_of_the_bonded_atoms_when_clean_eV": -2.67, "largest_move_of_a_slab_atom_Å": 0.16, "poses_and_their_eV_above_it_on_the_structures_mesh": [["N to 1 Si; Si to 1 Ni and 2 Si", 0.0], ["Si to 1 Ni and 2 Si", 0.42]], "structure_Å": "C1 0.00 0.00 2.62; H2 0.93 -0.57 2.78; H3 -0.72 -0.63 2.07; H4 -0.44 0.28 3.59; N5 0.29 1.23 1.84; C6 1.22 2.09 2.63; H7 2.18 1.57 2.79; H8 1.41 3.03 2.09; H9 0.75 2.32 3.60; Si10 -1.41 2.22 1.53; Si(s) 0.88 0.90 0.03; Ni(s) -1.00 1.99 -0.88; Si(s) -2.87 0.88 0.08; Si(s) -0.98 4.17 0.08"}, "run_times": ["a search for a fragment's poses with the learned potential PET-MAD (118 atoms): 724 s on 16 vCPUs (Intel Xeon).", "relaxations with a learned potential, and not DFT (118 atoms): 22 s on one shared H100.", "rev-vdW-DF2 relaxation of a slab, 3 runs (108 to 118 atoms): 33 to 158 s each on 16 vCPUs (AMD EPYC).", "rev-vdW-DF2 single point on a slab, with a search for lower electronic states, 3 runs (108 to 118 atoms): 26 to 305 s each on 16 vCPUs (AMD EPYC).", "r²SCAN+rVV10 single point on a slab, with a search for lower electronic states, 2 runs (108 to 118 atoms): 128 to 311 s each on 16 vCPUs (AMD EPYC, Intel Xeon).", "optB88-vdW single point on a slab, with a search for lower electronic states, 2 runs (108 to 118 atoms): 45 to 47 s each on 16 vCPUs (AMD EPYC).", "RPBE single point on a slab, with a search for lower electronic states, 2 runs (108 to 118 atoms): 43 to 45 s each on 16 vCPUs (AMD EPYC).", "rev-vdW-DF2 force constants of an adsorbate by finite differences in the DFT code, 2 runs (118 atoms): 463 to 472 s each on 16 vCPUs (AMD EPYC)."]}